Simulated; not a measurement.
{"formula": "GaSi64", "space_group": "P-43m", "property": "surface energy and work function", "of": {"face": "(1 1 0)", "terminations": ["half a plane of Si, with GaSi16 at 1.94 Å beneath it as cut", "half a plane of Si, with 16 Si at 1.91 Å and 16 Si at 3.83 Å beneath it as cut"]}, "method": {"name": "r²SCAN on a slab", "program": "dft", "known_error": "In our r²SCAN tests, work functions were 0.2 eV too low on average and up to 0.7 (37 faces of 16 crystals), and five elements' mean surface energies within 21% of measurement; compounds' are untested."}, "notes": ["The surface stress is rough: in our test on one face of a metal, it went from 0.8 to 1.9 N/m with the mesh and the thickness.", "The cut leaves half of one plane on each side, and a face that ends in a whole plane can have very different values.", "The cut breaks 9.5 Si–Si (2.35 to 2.43 Å) and 1.8 Ga–Si (2.49 to 2.78 Å) bonds per nm², for the two new faces together.", "The slab's two sides differ, so its energy and stress are their means, and any pair of numbers is in the order of the terminations.", "The slab is bare and stoichiometric. A learned potential (PET-OMat) chose its cut and starting positions, from which r²SCAN relaxed it, with its middle held. A reconstruction may have been missed, and no other thickness was tried."], "structure": {"cell": {"a": 10.92}, "sites": [["Ga", "1a", 0, 0, 0], ["Si", "4e", 0.1314, 0.1314, 0.1314], ["Si", "4e", 0.2556, 0.2556, 0.2556], ["Si", "4e", 0.625, 0.625, 0.625], ["Si", "4e", 0.7498, 0.7498, 0.7498], ["Si", "6f", 0.2545, 0, 0], ["Si", "6g", 0.2503, 0.5, 0.5], ["Si", "12h", 0.2504, 0.5, 0], ["Si", "12i", 0.1261, 0.1261, 0.6238], ["Si", "12i", 0.3763, 0.3763, 0.1246]], "relaxed_in": "r²SCAN", "starting_structure": "a calculated one from the Open Quantum Materials Database", "slab": {"atoms": 130, "thickness_A": 15.4, "surface_cell": {"a": 10.92, "b": 15.44, "gamma": 90.0}}}, "values": {"mean_surface_energy_J_per_m2": 1.57, "work_function_eV": [4.97, 5.07], "mean_tensile_surface_stress_averaged_over_directions_N_per_m": 0.6, "outer_atoms_move_out_from_slab_middle_A": [{"Si": {"least": -0.72, "greatest": 0.03}}, {"Si": {"least": -0.72, "greatest": 0.16}}]}, "ground_state": {"method": "r²SCAN", "program": "dft", "energy_above_hull_meV_per_atom": 48, "magnetic_order": "none"}, "notes_on_the_results": {"notes": ["Another cut of this face gives 1.51 J/m², as the mean of its two sides.", "The remaining notes are on the crystal's structure and ground state.", "The ground state's Fermi level lies about 0.2 eV above a gap of about 0.7 eV, with 1 electron between them for every 65 atoms."]}, "run_times": {"this_property": ["The learned potential PET-OMat, first guess at the structure, which DFT may not use (65 atoms): 7 s on 4 vCPUs (Intel Xeon).", "The learned potential PET-OMat, screening and relaxations of candidate slabs, 6 runs: from 9 s (at most 112 atoms) to 6.9 min (at most 200 atoms, 6 faces) on 16 vCPUs, summing to 13 min.", "r²SCAN relaxation in a fixed cell, 6 runs (cell with vacuum): from 82 s (130 atoms, 9 k-points, 8 steps) to 5.2 min (130 atoms, 12 k-points, 8 steps) on 16 vCPUs, summing to 18 min.", "r²SCAN single point, 5 runs (cell with vacuum): from 61 s (65 atoms, 25 k-points) to 4.0 min (130 atoms, 20 k-points) on 16 vCPUs (Intel Xeon), summing to 9.5 min.", "r²SCAN single point, 4 runs: from 5 s (65 atoms, 150 k-points) to 7 s (65 atoms, 180 k-points) on one H100 GPU, summing to 24 s.", "Together these used 11 vCPU-hours and 24 s of an H100.", "These runs were for 6 cuts of its faces together."]}}